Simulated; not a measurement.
{"property": "XPS core-level shifts at a defect", "host": "zinc-blende CdTe", "formula": "CdTe", "space_group": "F-43m", "defect": "Zn on a site of Cd", "symbol": "Zn_Cd(0)", "charge": 0, "series": ["Core-level shifts of the host's atoms around a guest on a site of Cd in zinc-blende CdTe"], "method": "Every value is calculated by DFT, and not measured, in the plane-wave PAW program VASP 6.6.1. The cell has 216 sites, on a lattice from r²SCAN in our DFT code, with one mean-value k-point, a cutoff of 320 eV, a finer grid for the density than usual and the PAW files Cd, Te_GW and Zn. The start is the lowest state of this charge in an earlier search of many sites, shapes and spins, in r²SCAN and HSE06. Its relaxation is in the meta-GGA r²SCAN, as a closed shell. That state's bonds, charges and core levels are used to choose at most three atoms, within 5.5 Å of the defect. On that structure, r²SCAN, the screened hybrid HSE06 and the GGA PBEsol give each one's binding energy as the difference of two total energies (ΔSCF), without and with a whole core hole. Its electron leaves the cell, the valence electrons relax, and the atoms and the other core electrons are held. The hole has no spin, and there is no spin–orbit coupling. Such an energy holds a constant of the PAW file, so only its shift is given, from a reference in the same supercell. Our own code aligns each cell with the perfect one by its far atoms' core levels, and takes out the potential of a charged defect's images, as Kumagai and Oba's point charges (Phys. Rev. B 89, 195205) in the crystal's calculated static permittivity. Bader charges are from critic2, with the smooth valence density summed in the whole density's basins, so they can differ from all-electron ones. The warm-ups start from neutral atoms' density, which in a charged cell draws a harmless warning from VASP's mixer (BRMIX).", "definitions": "A positive shift is to a higher binding energy. It's that between two peaks of one sample, with one Fermi level, in the limit of few defects. A defect that moves the Fermi level also moves all the peaks together, which isn't counted. A charged defect's own potential is counted, with no screening by free carriers or by a nearby defect of the other sign. The initial-state part is from the Kohn–Sham core level in the ground state, and the screening part is the rest, which is negative where the electrons screen the hole better than at the reference. The final state is the one that an SCF with a closed shell reached, and there are no satellites, widths or intensities. Few atoms lie beside a dilute defect, so a shift doesn't show that its peak could be seen. A small v is a vacancy.", "lab_check": "This method missed its lab check, whose mark was a mean miss of 25%. On 36 shifts of a host's atom with one or two known bonds changed, r²SCAN's mean miss was 0.63 eV, or 56% of the measured shifts' mean size (59% in HSE06 and 52% in PBEsol). Of the 34 that were measured at 0.3 eV or more, it gave 33 the right sign and 1 almost no shift, but it gave the smaller shift of Si–H in silicon the wrong sign. All are lines of O, C, Si, Ge or As, so no metal's line was checked, and none was measured at a lone defect in a bulk crystal. They are of the same bond at a surface, at an interface or in a film, where its strain, screening and charge differ. Our shift was too large in 13 of the 14 where our defect was charged (mostly O–H), and too small in 15 of the 22 where it was neutral. On 6 shifts between two forms of a guest, mostly in heavily doped or implanted samples, r²SCAN's mean miss was 2.55 eV (89%), with every sign right. Most of that miss is from two shifts in SiO₂ between forms of opposite charge, which it made about 2.5 times too large.", "known_error": "In our tests in r²SCAN, a cell about twice as large moved 35 shifts at 16 charged defects by a mean 0.02 eV (1.5% of their mean size) and at most 0.08, and 12 shifts at 6 neutral ones by a mean 0.04 eV (6%) and at most 0.15, at a deep defect in silicon. A cutoff of 600 eV with harder PAW files for the light elements moved 20 shifts by a mean 0.01 eV (0.7%). Like atoms' core levels in the perfect cells differ by up to 0.04 eV, and mostly by under 0.01, so a shift of under 0.1 eV means little. Searching 47 defects again, with three times the random moves, found a state that was over 0.1 eV lower at 5 of their 154 stable charges (3%), all in oxides.", "notes": ["Zn's own line isn't given, as this defect is the reference for Zn's other forms in this crystal."], "lines": [{"line": "Te 3d", "atom": "Te3", "which": "the Te whose bonds the defect changes most, or one of several such, which is on or near a site of its own, 2.7 Å from the nearest part of the defect", "neighbours_in_r²SCAN": "1 Zn at 2.68 Å and 3 Cd at 2.85 Å", "Bader_charge_in_r²SCAN_e": -0.6, "against": "the line of Te in the perfect crystal", "shift_eV": {"r²SCAN": 0.06, "HSE06": 0.05, "PBEsol": 0.05}, "agreement_between_methods": "The three methods agree that it's within 0.1 eV of zero. They span 0.01 eV.", "parts_in_r²SCAN_eV": {"initial_state": 0.05, "screening": 0.01}, "alignment_and_images_included_in_r²SCAN_eV": -0.01, "reference_sites_in_r²SCAN": [{"neighbours": "4 Cd at 2.84 Å", "Bader_charge_e": -0.61}]}, {"line": "Cd 3d", "atom": "Cd13", "which": "of the Cd at and around the defect, the one with the largest initial-state shift, which is on or near a site of its own, 4.6 Å from the nearest part of the defect", "neighbours_in_r²SCAN": "4 Te at 2.84 to 2.85 Å", "Bader_charge_in_r²SCAN_e": 0.61, "against": "the line of Cd in the perfect crystal", "shift_eV": {"r²SCAN": 0.01, "HSE06": 0.01, "PBEsol": 0.01}, "agreement_between_methods": "The three methods agree that it's within 0.1 eV of zero. They span 0.00 eV.", "parts_in_r²SCAN_eV": {"initial_state": 0.0, "screening": 0.01}, "alignment_and_images_included_in_r²SCAN_eV": -0.01, "reference_sites_in_r²SCAN": [{"neighbours": "4 Te at 2.84 Å", "Bader_charge_e": 0.61}]}], "structure_in_r²SCAN": {"shape": "One Zn lies on a 4-fold site of Cd, with 4 Te at 2.68 Å.", "largest_force_eV_per_Å": 0.02, "triplet_above_the_closed_shell_at_this_structure_and_k_point_eV": 1.66, "nearest_and_most_shifted_atoms": {"columns": "atom, x, y and z (Å from the defect's middle), Bader charge (e), and initial-state shift (eV; Cd 3d and Te 3d) from its own site in the perfect crystal, or for one of the defect's own atoms from its reference", "rows": ["Zn1 0.000 0.000 0.000 +0.60 –", "Te2 -1.550 -1.548 1.548 -0.60 +0.05", "Te3 1.548 1.550 1.548 -0.60 +0.05", "Te4 -1.549 1.549 -1.548 -0.60 +0.05", "Te5 1.548 -1.548 -1.550 -0.60 +0.05", "Cd6 3.243 0.003 3.243 +0.61 +0.00", "Cd7 3.243 -3.243 -0.003 +0.61 +0.00", "Cd8 -0.002 -3.243 3.243 +0.61 +0.00", "Cd9 -3.245 0.000 3.243 +0.61 +0.00", "Cd10 -3.245 -3.243 0.000 +0.61 +0.00", "Cd11 3.243 0.000 -3.246 +0.61 +0.00", "Cd12 0.000 -3.243 -3.246 +0.61 +0.00", "Cd13 0.001 3.246 3.243 +0.61 +0.00", "Cd14 3.244 3.246 0.000 +0.61 +0.00", "Cd15 -3.245 0.003 -3.245 +0.61 +0.00", "Cd16 -0.003 3.246 -3.245 +0.61 +0.00", "Te17 4.915 -1.636 1.636 -0.61 -0.01", "Te18 -4.917 -1.636 -1.638 -0.61 -0.01", "Te19 -4.916 1.638 1.636 -0.61 -0.01", "Te20 1.637 4.917 -1.638 -0.61 -0.01"]}, "primitive_cell_Å": ["3.2787 -3.2787 0.0000", "-3.2787 0.0000 -3.2787", "3.2787 3.2787 0.0000"], "supercell_matrix": [[-3, -6, -3], [-3, 0, 3], [-3, 0, -3]], "nearest_image_Å": 19.7}, "run_times": ["r²SCAN relaxation in VASP, with core levels and a triplet's single point (216 atoms): 4,780 s on 16 vCPUs (AMD EPYC).", "r²SCAN relaxation of the perfect cell in VASP, with core levels (216 atoms): 1,963 s on 16 vCPUs (AMD EPYC).", "r²SCAN single point in VASP, and its Bader charges in critic2, 2 runs (216 atoms): 1,507 to 2,811 s each on 16 vCPUs (Intel Xeon).", "r²SCAN single points without a core hole and with each, in VASP, from a semilocal warm-up, 3 runs (216 atoms): 2,574 to 4,907 s each on 16 vCPUs (AMD EPYC, Intel Xeon).", "HSE06 single point without a core hole, in VASP, from a semilocal warm-up, 2 runs (216 atoms): 5,052 to 5,600 s each on 16 vCPUs (AMD EPYC, Intel Xeon).", "HSE06 single point with a core hole, in VASP, from a semilocal warm-up, 4 runs (216 atoms): 6,250 to 10,576 s each on 16 vCPUs (AMD EPYC, Intel Xeon).", "PBEsol single points without a core hole and with each, in VASP, from a semilocal warm-up, 3 runs (216 atoms): 1,338 to 1,847 s each on 16 vCPUs (AMD EPYC, Intel Xeon).", "PBEsol single point without a core hole, in VASP, from a semilocal warm-up (216 atoms): 635 s on 16 vCPUs (Intel Xeon)."]}